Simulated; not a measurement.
{"formula": "CsRbHfBr6", "space_group": "P-31c", "property": "relaxed structure and formation energy", "method": {"name": "r²SCAN+rVV10", "program": "dft"}, "notes": ["A learned potential took the relaxation's first steps, and DFT finished it. No distortion of lower symmetry was looked for, except any that an order of spins or orbitals brings, so the crystal may be unstable against one.", "The values with spin–orbit coupling rest on a further run, with no atom moved. All the others leave it out.", "The hull is built from a list of measured and predicted phases of these elements, in the same method. Most of those were relaxed by a learned potential and then loosely by DFT, which in a few left the potential's cell as it was.", "In our tests the cohesive energies of 22 transition metals missed by 0.4 eV per atom on average, and a compound carries its elements' errors in proportion.", "The formation energy is relative to bcc Cs, bcc Rb, hcp Hf and solid Br₂.", "Our list of phases has no other structure of this formula, so none was compared.", "The gap of a halide in r²SCAN+rVV10 is typically 25 to 35% too narrow, by our tests.", "With spin–orbit coupling a gap in r²SCAN+rVV10 is usually too narrow, so it needn't be nearer the real one than the gap without."], "values": {"formation_energy_eV_per_atom": -1.792, "energy_above_hull_meV_per_atom": 102, "cohesive_energy_eV_per_atom": 3.7, "band_gap_eV": 3.78, "gap_is_direct": true, "least_direct_gap_eV": 3.78, "density_g_per_cm3": 3.95, "volume_Å3_per_atom": 40.89, "magnetic_order": "none", "formation_energy_with_spin_orbit_eV_per_atom": -1.788, "band_gap_with_spin_orbit_eV": 3.64, "least_direct_gap_with_spin_orbit_eV": 3.64, "dimensions_of_bonding": 3, "is_polar": false, "nearest_neighbours_Å": {"Hf–Br": 2.61, "Rb–Br": 3.44, "Cs–Br": 3.54}, "neighbours": {"Cs": "6 Br at 3.54 Å [CsBr₆ octahedron, angles 78 to 102°]", "Rb": "6 Br at 3.44 Å", "Hf": "6 Br at 2.61 Å [HfBr₆ octahedron]", "Br": "1 Hf at 2.61 Å, 1 Rb at 3.44 Å and 1 Cs at 3.54 Å"}, "lowest_mixture_of_other_formulas": [{"formula": "Cs2HfBr6", "space_group": "Fm-3m", "share_of_atoms": 0.5, "formation_energy_eV_per_atom": -1.926, "structure_is_from": "the Materials Project"}, {"formula": "Rb2HfBr6", "space_group": "Fm-3m", "share_of_atoms": 0.5, "formation_energy_eV_per_atom": -1.863, "structure_is_by_analogy": true}], "energy_above_that_mixture_meV_per_atom": 102}, "structure": {"cell": {"a": 8.3, "c": 12.338}, "sites": [["Cs", "2b", 0, 0, 0], ["Rb", "2c", "1/3", "2/3", 0.25], ["Hf", "2d", "2/3", "1/3", 0.25], ["Br", "12i", 0.073, 0.4136, 0.6274]], "relaxed_in": "r²SCAN+rVV10", "before_relaxation": {"source": "a calculated one from the Alexandria database", "space_group": "P-31c", "cell": {"a": 8.348, "c": 13.528}, "sites": [["Cs", "2b", 0, 0, 0], ["Rb", "2c", "1/3", "2/3", 0.25], ["Hf", "2d", "2/3", "1/3", 0.25], ["Br", "12i", 0.0745, 0.4124, 0.6371]]}}, "notes_on_the_results": {"notes": ["No moments survive from a start with parallel spins.", "The band gap is direct, at Γ."], "on_the_method": {"known_error": "On compounds with a large volume per atom in our tests, it missed measured formation enthalpies by 0.06 eV per atom and volumes by 1.7% on average. Its competing phases and elements may have used any of our builds. Put on one zero, their energies agreed within 0.13 meV per atom in nine of ten, but about one magnetic run in fifty ended in another state."}}, "run_times": {"relaxation_and_ground_state": ["The learned potential PET-MAD, first guess at the structure, which DFT may not use (18 atoms): 12 s on 4 vCPUs (AMD EPYC).", "r²SCAN+rVV10 single point, 2 runs (18 atoms): 7 s (12 k-points) and 17 s (18 k-points, spin-polarised) on 4 vCPUs (AMD EPYC).", "r²SCAN+rVV10 relaxation, 2 runs (18 atoms): 5 s (75 k-points, 2 steps) and 14 s (18 k-points, 6 steps) on 16 vCPUs.", "r²SCAN+rVV10 single point with band energies, 2 runs (18 atoms, 18 k-points): 6 s (bands at 17 k-points) and 8 s (bands at 32 k-points) on 16 vCPUs (AMD EPYC).", "r²SCAN+rVV10+SOC single point with band energies, 2 runs (18 atoms, 12 k-points): 9 s (bands at 8 k-points) and 12 s (with a search for the band edges over many further k-points) on 16 vCPUs (AMD EPYC).", "Together these used 17 vCPU-minutes."]}}